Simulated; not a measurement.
{"step": "C2H4* → CH2CH* + H*", "covered_by": "CH3C*, 6 in the cell, or 6.0 a nm²", "face": "Rh(111)", "about": "Part of a network of reactions for the thermal atomic layer deposition of Rh on itself. The slab was cut from the crystal at rev-vdW-DF2's lattice (a = 3.811 Å), and is 6.6 Å thick, with its lowest 50% of atoms held. In rev-vdW-DF2's tests of this slab with Cl, CO and an adatom, a finer k-mesh than the energies' moved an energy of adsorption by up to 0.01 eV (0.6%), a wider cell (where the site was the same) by 0.04 eV (2.1%), and more held layers by 0.06 eV (3.0%), where the percentages are of those energies' mean size. The clean slab has no moment in rev-vdW-DF2, but r²SCAN+rVV10 has a magnetic state that is 3 meV an atom lower, which isn't used.", "method": "Plane-wave PAW DFT in our DFT code. rev-vdW-DF2 made the structures and vibrations, from starts that learned potentials proposed, and r²SCAN+rVV10, optB88-vdW and RPBE are single points on those structures. optB88-vdW is close kin to rev-vdW-DF2, so their agreement shows little. RPBE has no dispersion, so it binds large fragments too weakly, to the slab and to each other. A star marks what is adsorbed. Energies are electronic, with no zero-point energy unless they say so. PET-MAD ran with D3 dispersion. The slab is Rh64, with its lowest 32 atoms held, in a cell of 1.01 nm² by 22.5 Å, with a dipole correction. Its k-mesh is 2×2 shifted for structures and 3×3 shifted for energies, which are extrapolated from a Gaussian smearing of 0.2 eV. Each energy had a search for lower electronic states. rev-vdW-DF2's also tested for a magnet, and the other methods have spin only where it found one. In a bond or a structure the slab's atoms are marked (s) and the layer's (l), and z is from the slab's highest atom under the layer alone. Atoms count as bonded within 1.22 times the sum of their covalent radii plus 0.1 Å, and hollows of different stacking aren't told apart. Wavenumbers are with the slab held still, so by the reduced mass the stretch of a bond to one of its atoms is too low, by up to about half where that atom is much the lighter. The layer is held still too, so the stretch of a heavy atom's bond to one of its light atoms can be several times too low. The layer's copies are spectators, and whatever the equation names is added to them. Every structure has that same count, which stay whole on the slab but are arranged anew, and its energy is taken against the layer alone, as its own search arranged it, which needn't be the lowest way. What is added can squeeze the spectators into the rest of a small cell, which can cost more than on a wide face at this coverage. Only a metal atom that is added, bare or in a complex, may bond to spectators, and not if one of its ligands is their like. Any other bond to one counts as another species, and so as another step. Whether such a layer would form, or last at a process's temperature, isn't tested here. Each reactant and product is at its lowest found, in a cell of its own with the whole layer.", "the_layer_alone_in_rev-vdW-DF2": {"copies_by_their_bonds": {"C to 3 Rh": 6}}, "search": "The learned potential PET-MAD began 18 scans and 40 guesses with the bonds half made, tried tops in 64 further arrangements of the spectators, and refined the lowest. DFT tried 3 of its lowest paths, and a lower one may exist. Moves between sites, of the spectators too, are taken to be faster than the step.", "known_errors": ["Against 15 barriers of small molecules on Ru, Rh, Ir and NiAl, derived from measurements (three are those of functionals that match molecular beams, one of them RPBE), the mean absolute error was 0.41 eV (46% of the mean size) in rev-vdW-DF2, 0.50 (55%) in r²SCAN+rVV10, 0.35 (39%) in optB88-vdW and 0.16 (18%) in RPBE. On average rev-vdW-DF2 put the 7 from the gas 0.56 eV (77%) too low, the 5 splittings on the surface 0.29 eV (31%) too low and the 3 recombinations 0.28 eV (22%) too high. In rev-vdW-DF2, 29 differences between them of over 0.2 eV (0.87 on average) were 58% off, and 86% had the right sign. So rev-vdW-DF2 missed our pass mark (0.2 eV and 25%, with differences under 50% off and 85% right in sign). RPBE met it. Trends between faces are barely tested. No measured case had a halogen, a precursor or a large ligand, or was on Mo or a silicide.", "That check is of clean faces. Among spectators only two values were checked, water's binding among O on Ru and CO's barrier to burning among O on Rh (with 0.44 of a layer, against the measured 0.5), and the mean absolute error was 0.18 eV (20% of the mean size) in rev-vdW-DF2, 0.33 (37%) in r²SCAN+rVV10, 0.18 (21%) in optB88-vdW and 0.27 (30%) in RPBE. These are too few for a pass.", "A lower arrangement may exist. A fragment that is no step's reactant has seldom had such a start.", "Of 161 random states and tops on covered faces, a search twice as long from another seed found one lower by over 0.1 eV for 29 (18%), by 1.12 eV at most, and only a higher one for 25. It found one for 1 of the 2 that had none.", "In 14 random cases with no spin in the narrower cells, VASP's r²SCAN+rVV10 gave the saddles' heights over their two ends within 0.008 eV of this program's on average (1.0% of their mean size), and 0.04 eV at worst."], "outcome": "The top is a saddle that was converged on DFT's forces, with a negative curvature along its mode. DFT relaxations from its two sides gave the structures before and after it. Those could stop at 0.05 eV/Å, so either may be a shelf and no true minimum.", "top_above_the_reactants_eV": {"covered": {"rev-vdW-DF2": 0.6, "r²SCAN+rVV10": 0.59, "optB88-vdW": 0.71, "RPBE": 0.77, "range": "0.18 eV, 27% of their mean size (0.12 eV without RPBE)"}, "clean": {"rev-vdW-DF2": 0.45, "r²SCAN+rVV10": 0.44, "optB88-vdW": 0.56, "RPBE": 0.62}}, "top_above_the_free_molecule_eV": {"covered": {"rev-vdW-DF2": -0.32, "r²SCAN+rVV10": -0.57, "optB88-vdW": -0.19, "RPBE": 0.98, "range": "1.55 eV, 301% of their mean size (0.38 eV without RPBE)", "signs": "differ, but only by RPBE's"}, "clean": {"rev-vdW-DF2": -0.81, "r²SCAN+rVV10": -1.05, "optB88-vdW": -0.67, "RPBE": 0.1}}, "top_above_the_products_eV": {"covered": {"rev-vdW-DF2": 0.7, "r²SCAN+rVV10": 0.74, "optB88-vdW": 0.69, "RPBE": 0.71, "range": "0.05 eV, 7% of their mean size (0.05 eV without RPBE)"}, "clean": {"rev-vdW-DF2": 0.52, "r²SCAN+rVV10": 0.62, "optB88-vdW": 0.48, "RPBE": 0.49}}, "reaction_energy_eV": {"covered": {"rev-vdW-DF2": -0.1, "r²SCAN+rVV10": -0.14, "optB88-vdW": 0.02, "RPBE": 0.06, "range": "0.20 eV, of values near zero (0.16 eV without RPBE)", "signs": "differ, but only by RPBE's"}, "clean": {"rev-vdW-DF2": -0.07, "r²SCAN+rVV10": -0.17, "optB88-vdW": 0.08, "RPBE": 0.13}}, "rise_of_the_top_from_the_clean_face_eV": {"rev-vdW-DF2": 0.49, "r²SCAN+rVV10": 0.48, "optB88-vdW": 0.48, "RPBE": 0.88, "range": "0.40 eV, 69% of their mean size (0.01 eV without RPBE)", "signs": "agree"}, "rates": {"about": "By transition-state theory, at kT/h over the highest in free energy of the top and the two sides, with no tunnelling, diffusion or count of equivalent paths. Where two fragments meet, a constant is per site, and is to be multiplied by both coverages. The adsorbate's atoms vibrate harmonically on a rigid slab, with imaginary modes and those under 50 cm⁻¹ raised to that, which understates the entropy of what is loosely bound. They leave out the layer's own vibrations and the entropy of its arrangements.", "°C": [200, 300, 400], "forward": {"rev-vdW-DF2_zero_point_change_to_the_top_eV": -0.16, "rev-vdW-DF2_prefactor_over_the_top_at_300_°C_per_s": "2.2e+12", "log10_rate_constant_per_s": {"rev-vdW-DF2": [7.7, 8.5, 9.1], "r²SCAN+rVV10": [7.7, 8.6, 9.2], "optB88-vdW": [6.5, 7.5, 8.3], "RPBE": [5.8, 7.0, 7.8], "range": [1.9, 1.6, 1.4], "range_without_RPBE": [1.2, 1.1, 0.9]}}, "backward": {"rev-vdW-DF2_zero_point_change_to_the_top_eV": 0.01, "rev-vdW-DF2_prefactor_over_the_top_at_300_°C_per_s": "1.2e+13", "log10_rate_constant_per_s": {"rev-vdW-DF2": [5.5, 6.9, 7.9], "r²SCAN+rVV10": [5.1, 6.6, 7.6], "optB88-vdW": [5.6, 7.0, 7.9], "RPBE": [5.3, 6.7, 7.7], "range": [0.5, 0.4, 0.3], "range_without_RPBE": [0.5, 0.4, 0.3]}}, "from_the_gas": {"about": "Of an ideal gas that is trapped at every collision, and then either leaves or takes this step, on 15 sites a nm². It assumes a free way to where the path begins, which may be a ready hole in the layer, so the real chance may be orders of magnitude lower.", "collisions_per_site_and_s_at_10_Pa": [15000.0, 14000.0, 13000.0], "log10_chance_per_collision_if_the_way_in_is_free": {"rev-vdW-DF2": [-0.3, -0.7, -1.1], "r²SCAN+rVV10": [0.0, 0.0, -0.1], "optB88-vdW": [-1.4, -1.8, -2.1], "RPBE": [-13.8, -12.1, -10.8], "range": [13.8, 12.1, 10.7], "range_without_RPBE": [1.4, 1.8, 2.0]}}}, "in_rev-vdW-DF2": {"apart": {"C2H4*": "C to 1 Rh (×2)", "CH2CH*": "C to 2 Rh; C to 1 Rh", "H*": "H to 3 Rh"}, "along_the_path": {"before": {"eV_against_the_top_on_the_structures_mesh": -0.3, "parting_C1–H2_Å": 1.14, "bonded": "C to 2 Rh; H to 1 Rh; C to 1 Rh"}, "top": {"eV_against_the_top_on_the_structures_mesh": 0.0, "parting_C1–H2_Å": 1.6, "bonded": "C to 2 Rh; H to 1 Rh; C to 1 Rh"}, "after": {"eV_against_the_top_on_the_structures_mesh": -0.56, "parting_C1–H2_Å": 2.92, "bonded": "C to 2 Rh; H to 3 Rh; C to 1 Rh"}}, "at_the_top": {"bonds_to_the_slab_Å": {"C1–Rh(s)": [2.1, 2.1], "H2–Rh(s)": [1.61], "C4–Rh(s)": [2.1]}, "own_bonds_Å": {"C1–H3": 1.1, "C1–C4": 1.47, "C4–H5": 1.1, "C4–H6": 1.1}, "bader_charge_e": -0.26, "bader_charges_e": {"C1": -0.19, "H2": -0.01, "H3": 0.03, "C4": -0.1, "H5": 0.01, "H6": 0.01}, "work_function_eV": {"the_layer_alone": 3.76, "with_it": 3.64}, "wavenumbers_cm-1": "774i 207 221 337 466 535 567 613 865 933 986 1058 1118 1374 1895 2947 2961 3006", "to_the_nearest_spectators_Å": ["H5–H(l) 2.01", "H3–H(l) 2.11", "H5–H(l) 2.58"], "structure_Å": "C1 0.00 0.00 1.59; H2 1.00 -1.25 1.56; H3 0.58 0.49 2.38; C4 -1.31 -0.59 1.90; H5 -1.30 -1.58 2.37; H6 -2.01 0.10 2.40; Rh(s) 0.89 -0.99 -0.03; Rh(s) -0.39 1.35 0.02; Rh(s) -1.78 -0.91 -0.12; H(l) -1.67 -3.35 3.24; H(l) 2.53 -0.04 3.00; H(l) -3.77 -1.82 3.08"}}, "notes": ["In RPBE the reactant lies above the free molecule at this structure, so barriers and rates from that state mean little there."], "doubts": ["The barrier to getting through the layer from the gas has no estimate here, and may be what limits this step."], "run_times": ["a search for a fragment's layers with the learned potential PET-MAD (124 atoms): 2,012 s on 16 vCPUs (AMD EPYC).", "anneals by molecular dynamics, and relaxations with a learned potential, and not DFT (94 atoms): 91 s on one shared H100.", "relaxations with a learned potential, and not DFT (94 atoms): 1 s on one shared H100.", "rev-vdW-DF2 relaxation of a slab in our DFT code, 4 runs (94 atoms): 40 to 69 s each on 16 vCPUs (AMD EPYC).", "rev-vdW-DF2 single point on a slab in our DFT code, with a search for lower electronic states, 3 runs (94 to 100 atoms): 53 to 363 s each on 16 vCPUs (AMD EPYC, Intel Xeon).", "a search for a fragment's poses with the learned potential PET-MAD (70 atoms): 97 s on 16 vCPUs (AMD EPYC).", "a search for a step's saddles with the learned potential PET-MAD, 2 runs (70 to 100 atoms): 519 to 645 s each on 16 vCPUs (AMD EPYC).", "a search for a fragment's poses among spectators with the learned potential PET-MAD (100 atoms): 312 s on 16 vCPUs (Intel Xeon).", "rev-vdW-DF2 search for a saddle and its ends in our DFT code, with the learned potential PET-MAD choosing the steps (100 atoms): 1,191 s on 16 vCPUs (Intel Xeon).", "r²SCAN+rVV10 single point on a slab in our DFT code, with a search for lower electronic states, 2 runs (94 to 100 atoms): 163 to 883 s each on 16 vCPUs (AMD EPYC, Intel Xeon).", "optB88-vdW single point on a slab in our DFT code, with a search for lower electronic states, 2 runs (94 to 100 atoms): 43 to 165 s each on 16 vCPUs (AMD EPYC, Intel Xeon).", "RPBE single point on a slab in our DFT code, with a search for lower electronic states, 2 runs (94 to 100 atoms): 45 to 49 s each on 16 vCPUs (AMD EPYC).", "rev-vdW-DF2 force constants of an adsorbate by finite differences in our DFT code (100 atoms): 443 s on 16 vCPUs (AMD EPYC)."]}